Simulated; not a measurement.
{"formula": "Th2AuSi3", "space_group": "P-6m2", "property": "Mössbauer parameters", "of": {"nucleus": "197Au"}, "method": {"name": "r²SCAN", "program": "dft", "known_error": "Those of linear gold(I) were 11 to 38% too small, and those of square-planar gold(III) up to 1.9 mm/s off, most of all where the measured one is near zero."}, "notes": ["Spin–orbit coupling is left out, which can move the gradients at and beside Th and Au. In our tests it moved some heavy elements' by next to nothing, and Bi's in Bi₂Se₃ by over half.", "The line was fitted to shifts from −1.47 to +2.45 mm/s, so one outside that range may be further off."], "values": {"sites": {"Au": {"isomer_shift_mm_per_s": null, "quadrupole_splitting_mm_per_s": 3.12, "Vzz_1e21_V_per_m2": 29.4, "asymmetry": 0, "Vzz_axis": "along c"}}}, "structure": {"cell": {"a": 4.233, "c": 8.232}, "sites": [["Th", "2g", 0, 0, 0.2622], ["Au", "1c", "1/3", "2/3", 0], ["Si", "1d", "1/3", "2/3", 0.5], ["Si", "1e", "2/3", "1/3", 0], ["Si", "1f", "2/3", "1/3", 0.5]], "relaxed_in": "r²SCAN", "starting_structure": "a guess, made by putting other elements into another crystal's structure, and relaxing or resizing it with learned potentials"}, "ground_state": {"method": "r²SCAN", "program": "dft", "energy_above_hull_meV_per_atom": 0, "magnetic_order": "none"}, "notes_on_the_results": {"notes": ["The parameters are for atoms at rest. Velocities are for the γ ray of 77.3 keV. The splitting has the sign of eQVzz, for the ground level's tabulated quadrupole moment Q of +547 mb (Stone, IAEA, INDC(NDS)-0833, 2021).", "At Au the isomer shift comes out as +4.81 mm/s.", "By Löwdin's projections in the DFT code, Au's d orbitals hold 9.46 electrons, and dxy + dx²−y² − (dxz + dyz)/2 − dz² is −0.06, with z along the axis of Vzz. These counts move charge from anions to cations, so they compare only between sites with like neighbours, and to about 0.03 electron. A positive imbalance makes Vzz more positive, but uneven p orbitals, which aren't counted, often outweigh it.", "The isomer shift is against a source in Pt, from the density at the nucleus by a straight line that is fitted to the measured shifts of 12 sites. It misses those by nearly a fifth of their range, so the shift isn't given as a value."]}, "run_times": {"this_property": ["r²SCAN single point with electric field gradients (6 atoms, 3,610 k-points): 2.0 min on 4 vCPUs (Intel Xeon).", "r²SCAN single point with electric field gradients on a coarser k-mesh as a check (6 atoms, 1,800 k-points): 87 s on 4 vCPUs (Intel Xeon).", "r²SCAN single point (6 atoms, 864 k-points): 7 s on 4 vCPUs (AMD EPYC).", "Together these used 14 vCPU-minutes."]}}